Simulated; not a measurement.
{"formula": "MnNbTe5", "space_group": "P2_1/m", "property": "relaxed structure and formation energy", "method": {"name": "r²SCAN+rVV10", "program": "dft", "known_error": "On layered crystals in our tests, it missed measured formation enthalpies by 0.08 eV per atom and volumes by 1.9% on average. Its competing phases and elements may have used any of our builds. Put on one zero, their energies agreed within 0.13 meV per atom in nine of ten, but about one magnetic run in fifty ended in another state."}, "notes": ["A learned potential took the relaxation's first steps, and DFT finished it. No distortion of lower symmetry was looked for, except any that an order of spins or orbitals brings, so the crystal may be unstable against one.", "The values with spin–orbit coupling rest on a further run, with no atom moved and the spins started along c. All the others leave it out.", "The hull is built from a list of measured and predicted phases of these elements, in the same method. Most of those were relaxed by a learned potential and then loosely by DFT, which in a few left the potential's cell as it was.", "In our tests the cohesive energies of 22 transition metals missed by 0.4 eV per atom on average, and a compound carries its elements' errors in proportion.", "The states at the Fermi level are averaged over about 0.1 eV.", "A label such as Te1 counts that element's sites, in the structure's order.", "The formation energy is relative to antiferromagnetic δ-Mn (lower in r²SCAN+rVV10 than its usual form), bcc Nb and trigonal Te.", "A non-collinear magnetic order, of which none was calculated, may be lower.", "r²SCAN+rVV10 can give a metal moments that are too large, or that the real one lacks, and can choose the wrong order."], "caution": "Some of these results are doubtful; see the notes after them.", "structure": {"cell": {"a": 9.959, "b": 3.767, "c": 11.434, "beta": 114.51}, "sites": [["Mn", "2e", 0.0702, 0.25, 0.3907], ["Nb", "2e", 0.7668, 0.25, 0.8757], ["Te", "2e", 0.0204, 0.25, 0.1294], ["Te", "2e", 0.1416, 0.25, 0.6541], ["Te", "2e", 0.3266, 0.25, 0.9813], ["Te", "2e", 0.4642, 0.25, 0.2503], ["Te", "2e", 0.7264, 0.25, 0.6009]], "relaxed_in": "r²SCAN+rVV10", "before_relaxation": {"source": "a guess, made by putting other elements into another crystal's structure, and relaxing or resizing it with learned potentials", "space_group": "P2_1/m", "cell": {"a": 10.202, "b": 3.812, "c": 11.474, "beta": 115.68}, "sites": [["Mn", "2e", 0.072, 0.25, 0.3909], ["Nb", "2e", 0.7685, 0.25, 0.8747], ["Te", "2e", 0.0224, 0.25, 0.1293], ["Te", "2e", 0.1355, 0.25, 0.6538], ["Te", "2e", 0.3231, 0.25, 0.9838], ["Te", "2e", 0.4595, 0.25, 0.2532], ["Te", "2e", 0.7307, 0.25, 0.6005]]}}, "values": {"formation_energy_eV_per_atom": -0.425, "energy_above_hull_meV_per_atom": 12, "cohesive_energy_eV_per_atom": 3.68, "band_gap_eV": 0.0, "states_at_fermi_level_per_eV_per_atom": 0.31, "unenhanced_sommerfeld_coefficient_mJ_per_K2_per_mol_of_atoms": 0.74, "density_g_per_cm3": 6.69, "volume_Å3_per_atom": 27.88, "magnetic_order": "ferromagnetic", "kind_of_order_is_decided_in_this_method": false, "net_moment_μB_per_formula_unit": 3.89, "formation_energy_with_spin_orbit_eV_per_atom": -0.422, "band_gap_with_spin_orbit_eV": 0.0, "states_at_fermi_level_with_spin_orbit_per_eV_per_atom": 0.31, "dimensions_of_bonding": 2, "is_polar": false, "nearest_neighbours_Å": {"Mn–Te": 2.71, "Te–Te": 2.8, "Nb–Te": 2.85}, "neighbours": {"Mn": "6 Te at 2.71 to 2.82 Å [MnTe₆ octahedron, angles 81 to 96°]", "Nb": "8 Te at 2.85 to 3.00 Å", "Te1": "1 Mn at 2.82 Å and 3 Nb (2 at 2.85 and 1 at 2.95 Å)", "Te2": "3 Mn (2 at 2.71 and 1 at 2.79 Å)", "Te3 and Te4": "1 Te at 2.80 Å and 2 Nb at 2.86 to 2.89 Å", "Te5": "2 Mn at 2.74 Å and 1 Nb at 3.00 Å"}, "shortest_distances_of_other_pairs_Å": {"Mn–Mn": 3.77, "Nb–Nb": 3.77}, "lowest_mixture_of_other_formulas": [{"formula": "NbTe4", "space_group": "P4/ncc", "share_of_atoms": 0.714, "formation_energy_eV_per_atom": -0.385, "structure_is_from": "the Materials Project"}, {"formula": "MnTe", "space_group": "P4/nmm", "share_of_atoms": 0.286, "formation_energy_eV_per_atom": -0.568, "structure_is_from": "our own calculations"}], "energy_above_that_mixture_meV_per_atom": 12}, "notes_on_the_results": {"notes": ["Through its 6 Te, Mn shares edges with 4 Mn and 2 Nb, and a corner with 1 Nb. Through its 8 Te, Nb shares faces with 2 Nb, edges with 2 Mn and 2 Nb, and a corner with 1 Mn.", "The strongest bonds, judged by their lengths, form layers, and the shortest contact between those is Te–Te at 3.77 Å.", "The MnTe in the mixture lies 12 meV per atom below its usual form, which is in space group P6_3/mmc (COD 1537607).", "Another structure of this formula, one built by analogy with a form of NbNiTe₅, in space group Cmcm, lies 17 meV per atom above the crystal.", "The relaxed crystal is itself among the listed phases, one built by analogy with a form of CrNbSe₅.", "The magnetic order is undecided, since the lowest states are too close to rank with confidence."]}, "run_times": {"relaxation_and_ground_state": ["The learned potential PET-OMat, first guess at the structure, which DFT may not use (14 atoms): 8 s on 4 vCPUs (Intel Xeon).", "r²SCAN+rVV10 single point (14 atoms, 24 k-points, spin-polarised): 21 s on 4 vCPUs (AMD EPYC).", "r²SCAN+rVV10 single point, 12 runs (spin-polarised, light settings): from 14 s (14 atoms, 144 k-points) to 61 s (56 atoms, 36 k-points) on 16 vCPUs (AMD EPYC), summing to 5.3 min.", "r²SCAN+rVV10 relaxation, 5 runs (spin-polarised): from 44 s (14 atoms, 100 k-points, 9 steps) to 4.8 min (56 atoms, 70 k-points, 7 steps) on 16 vCPUs (AMD EPYC), summing to 10 min.", "r²SCAN+rVV10 single point with band energies (14 atoms, 280 k-points, bands at 184 k-points, spin-polarised): 48 s on 16 vCPUs (AMD EPYC).", "r²SCAN+rVV10 single point with density of states (14 atoms, 70 k-points, 560-point k-mesh for the density of states, spin-polarised): 35 s on 16 vCPUs (AMD EPYC).", "r²SCAN+rVV10+SOC single point with density of states (14 atoms, 70 k-points, 560-point k-mesh for the density of states): 91 s on 16 vCPUs (AMD EPYC).", "Together these used 5.0 vCPU-hours."]}}